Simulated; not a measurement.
{"formula": "SrMg14MnO16", "space_group": "Pmmm", "property": "magnetic ground state among collinear orders", "method": {"name": "r²SCAN+U (U = 1.7 eV on Mn)", "program": "dft", "known_error": "On oxides and halides with a U in our tests, it told rightly whether a magnet has a net moment or is an antiferromagnet in 158 of 184, missed measured ordered moments by 0.3 μB on average, and gave an order to 10 of 11 that really have none. Its competing phases and elements may have used any of our builds. Put on one zero, their energies agreed within 0.13 meV per atom in nine of ten, but about one magnetic run in fifty ended in another state."}, "notes": ["The moments are spins alone, and a site's is that within a sphere whose radius is about 0.4 of its atom's shortest bond.", "A label such as O5 counts that element's sites, in the structure's order.", "In our tests on oxides of divalent Mn or Ni, the gap in r²SCAN with a U was mostly too narrow, by up to 1.8 eV."], "caution": "Some of these results are doubtful; see the notes after them.", "structure": {"cell": {"a": 4.357, "b": 8.599, "c": 8.591}, "sites": [["Sr", "1a", 0, 0, 0], ["Mg", "1c", 0, 0, 0.5], ["Mg", "1g", 0, 0.5, 0.5], ["Mg", "2o", 0.5, 0.2583, 0], ["Mg", "2p", 0.5, 0.2513, 0.5], ["Mg", "2s", 0.5, 0, 0.2598], ["Mg", "2t", 0.5, 0.5, 0.2534], ["Mg", "4u", 0, 0.255, 0.2573], ["Mn", "1e", 0, 0.5, 0], ["O", "1b", 0.5, 0, 0], ["O", "1d", 0.5, 0, 0.5], ["O", "1f", 0.5, 0.5, 0], ["O", "1h", 0.5, 0.5, 0.5], ["O", "2m", 0, 0.2662, 0], ["O", "2n", 0, 0.2531, 0.5], ["O", "2q", 0, 0, 0.2722], ["O", "2r", 0, 0.5, 0.2625], ["O", "4v", 0.5, 0.2505, 0.2501]], "relaxed_in": "r²SCAN+U (U = 1.7 eV on Mn)", "starting_structure": "a calculated one from the Materials Project"}, "values": {"magnetic_order": "antiferromagnetic", "kind_of_order_is_decided_in_this_method": true, "net_moment_μB_per_formula_unit": 0.0, "site_moments_μB": {"Mn": [4.02, -4.02], "O5": [0.04, -0.04], "O8": [0.04, -0.04]}, "list_of_orders": [{"order": "the ground state's order (spins opposed in all of the Mn–Mn pairs at 4.36 Å and all at 8.60 Å)", "energy_meV_per_magnetic_atom": -32}, {"order": "spins opposed in all of the Mn–Mn pairs at 4.36 Å and half at 8.60 Å", "energy_meV_per_magnetic_atom": -32}, {"order": "spins opposed in all of the Mn–Mn pairs at 4.36 Å and none at 8.60 Å", "energy_meV_per_magnetic_atom": -32}, {"order": "spins opposed in none of the Mn–Mn pairs at 4.36 Å and all at 8.60 Å", "energy_meV_per_magnetic_atom": -0.3}, {"order": "parallel spins", "energy_meV_per_magnetic_atom": 0}]}, "ground_state": {"method": "r²SCAN+U", "program": "dft", "energy_above_hull_meV_per_atom": 111}, "notes_on_the_results": {"notes": ["By their coarse meshes of k-points, the list's energies can be several meV off.", "Spins are opposed in all of the Mn–Mn pairs at 4.36 Å. The spins form alternating (111) layers, 3.5 Å apart. The pairs that O bridges at over 140° are Mn–O–Mn at 4.36 Å (180°), all opposed.", "This is the lowest state found from eight collinear starts. The list's distances and energies, per Mn, are from rougher runs with fewer k-points, on the structure relaxed from parallel spins. With the full k-points, and relaxed only where that promised a gain, this state lies 32 meV per Mn below parallel spins. Relaxing this order promised next to no gain, so its structure is the one to which the parallel start relaxed. The list leaves out further states, from −0.2 up."]}}